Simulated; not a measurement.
{"formula": "Sn3SeS2", "space_group": "Immm", "property": "Mössbauer parameters", "of": {"nucleus": "119Sn"}, "method": {"name": "r²SCAN+rVV10", "program": "dft", "known_error": "These runs use's own PAW data, which differ from the ground state's."}, "notes": ["The parameters are for atoms at rest. Velocities are for the γ ray of 23.87 keV. The splitting has the sign of eQVzz, for the excited level's tabulated quadrupole moment Q of −132 mb (Stone, IAEA, INDC(NDS)-0833, 2021). A site's number counts its element's sites in the structure's order.", "The isomer shift is against CaSnO₃ or SnO₂, from the density at the nucleus by a straight line that is fitted to the measured shifts of 27 sites. How well it ranks similar crystals hasn't been tested.", "Spin–orbit coupling is left out, which can move the gradients at and beside Sn. In our tests it moved some heavy elements' by next to nothing, and Bi's in Bi₂Se₃ by over half.", "The remaining notes are on the crystal's structure and ground state.", "The ground state's two gaps alone don't show whether spin–orbit coupling has inverted the bands."], "caution": "The crystal's structure or ground state is in some doubt; see the notes after the results.", "values": {"sites": {"Sn1": {"isomer_shift_mm_per_s": 3.74, "quadrupole_splitting_mm_per_s": 0.44, "Vzz_1e21_V_per_m2": -5.28, "asymmetry": 0.01, "Vzz_axis": "along b (towards a neighbouring Se)"}, "Sn2": {"isomer_shift_mm_per_s": 3.77, "quadrupole_splitting_mm_per_s": -0.24, "Vzz_1e21_V_per_m2": 2.93, "asymmetry": 0.02, "Vzz_axis": "along b (towards a neighbouring S)"}}, "mean_isomer_shift_mm_per_s": 3.76}, "structure": {"cell": {"a": 4.134, "b": 5.857, "c": 12.405}, "sites": [["Sn", "2a", 0, 0, 0], ["Sn", "4i", 0, 0, 0.3271], ["Se", "2d", 0.5, 0, 0.5], ["S", "4j", 0.5, 0, 0.1649]], "relaxed_in": "r²SCAN+rVV10", "starting_structure": "a calculated one from the Alexandria database"}, "ground_state": {"method": "r²SCAN+rVV10", "program": "dft", "energy_above_hull_meV_per_atom": 80, "magnetic_order": "none"}, "notes_on_the_results": {"notes": ["By Löwdin's projections in the DFT code, Sn1's valence shell holds 1.87 s and 1.71 p electrons, of which the p orbital along the axis of Vzz holds 0.60 electrons, and the two across it 0.55 each on average; Sn2's valence shell holds 1.88 s and 1.69 p electrons, of which the p orbital along the axis of Vzz holds 0.55 electrons, and the two across it 0.57 each on average. These counts move charge from anions to cations, so they compare only between sites with like neighbours, and to about 0.03 electron. In our tests an imbalance of under 0.2 electron followed the gradient poorly. In a few test crystals an s electron was worth about +3.6 mm/s of shift, and a p electron −0.4.", "The remaining notes are on the crystal's structure and ground state.", "The ground state's bands, in r²SCAN+rVV10, touch or overlap only slightly, and that functional can close a real gap."]}, "run_times": {"this_property": ["r²SCAN+rVV10 single point with electric field gradients (6 atoms, 2,880 k-points): 51 s on 4 vCPUs (Intel Xeon).", "r²SCAN+rVV10 single point with electric field gradients on a coarser k-mesh as a check (6 atoms, 1,125 k-points): 17 s on 4 vCPUs (Intel Xeon).", "r²SCAN+rVV10 single point (6 atoms, 243 k-points): 13 s on 4 vCPUs (AMD EPYC).", "Together these used 5.4 vCPU-minutes."]}}